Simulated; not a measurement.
{"formula": "Sr2GeO4", "space_group": "P2_1/c", "property": "point defect", "of": {"defect": "interstitial H"}, "method": {"name": "DD-RSH-CAM supercell at one k-point, with the atoms relaxed from where r²SCAN left them after a search in PBEsol, and corrected for its size, with r²SCAN's changes of energy in a larger supercell of 252 atoms", "program": "VASP 6.6.1, with our DFT code for the band gap and the permittivities, and pydefect 0.10.1 for the correction", "known_error": "Hydrogen's levels were 0.13 eV from measured ones on average in eight semiconductors, though in wide gaps it came out deep where a shallow state is also seen; those tests had no larger supercell and no relaxation in the hybrid."}, "notes": ["Charges from +1 to −1 were calculated, in a supercell of 112 atoms whose images lie 12.3 Å apart. There, at one mean-value k-point, away from Γ, VASP relaxed 37 defect structures with PBEsol, and then, with r²SCAN, the best at each charge that the defect held. A relaxation stops, often at its first step in the second functional, once it is predicted to gain under 4 meV more in the first or 8 meV in the second, and that gain is counted. One that runs out of steps may have up to 50 meV left. The size correction (after Kumagai and Oba) uses a static permittivity of 11.3 to 13.6 by axis.", "Only its likeliest places were calculated, so a lower one may have been missed. Only the nearest neighbours are listed, so longer bonds may be left out.", "In our tests on nine oxides of Zn, Cd or main-group metals, DD-RSH-CAM's gap was always wider than the measured one, by 0.7 eV on average. So this gap may be too wide, and levels may lie nearer one edge or both than is given.", "The remaining notes are on the crystal's structure and ground state.", "The gap in r²SCAN is typically 20 to 30% too narrow, by our tests."], "caution": "Some of these results are doubtful; see the notes after them.", "structure": {"cell": {"a": 5.843, "b": 7.218, "c": 11.095, "beta": 116.92}, "sites": [["Sr", "4e", 0.0193, 0.0028, 0.3002], ["Sr", "4e", 0.2994, 0.6535, 0.571], ["Ge", "4e", 0.347, 0.217, 0.5821], ["O", "4e", 0.1437, 0.1693, 0.1379], ["O", "4e", 0.2653, 0.1709, 0.9253], ["O", "4e", 0.2754, 0.5176, 0.061], ["O", "4e", 0.3268, 0.7472, 0.3081]], "relaxed_in": "r²SCAN", "starting_structure": "a calculated one from the Materials Project"}, "values": {"host_band_gap_eV": 7.5, "stable_charges": [1, -1], "transition_levels": [{"charges": "+1/-1", "above_valence_band_eV": 5.46, "below_conduction_band_eV": 2.03}]}, "ground_state": {"method": "r²SCAN", "program": "our DFT code", "energy_above_hull_meV_per_atom": 0, "magnetic_order": "none"}, "notes_on_the_results": {"notes": ["VASP then relaxed the perfect cell and four of the defect's structures in DD-RSH-CAM, on the same lattice. The perfect cell's atoms moved by up to 0.05 Å, which gained 1.19 eV, and the defect's structures were given the same moves beforehand. The valence-band top is the perfect cell's highest level, moved by r²SCAN's step from its k-point to the true top. The gap of 7.50 eV is DD-RSH-CAM's by our DFT code on r²SCAN's structure, plus the 0.07 eV by which relaxing widened it at the cell's k-point. DD-RSH-CAM's share of exact exchange falls from 100% at short range to 31% at long range, which is the inverse of the crystal's electronic permittivity, and is half way between at 0.3 Å.", "With r²SCAN, VASP also relaxed the states that are stable or nearly so in a larger supercell, of 252 atoms whose images lie 15.6 Å apart, and corrected them likewise. That changed their energies by 0.00 eV at +1, 0.00 eV at 0 and +0.03 eV at −1. DD-RSH-CAM wasn't run in that cell, and its energies at those charges are given the same changes.", "As the Fermi level rises through the gap, the defect's charge goes from +1 to −1. (+1/−1) lies 5.46 eV above the valence-band top and 2.03 eV below the conduction-band bottom. It takes more than one electron at once (negative U), and there the charge 0 lies 1.17 eV higher.", "Counting from the valence-band top, the study from r²SCAN's energies, in HSE06's gap of 5.5 eV, has (+1/−1) at 3.97 eV. That puts (+1/−1) 1.55 eV below HSE06's conduction-band bottom.", "At a charge of +1, it has 2 O at 1.13 to 1.26 Å. At a charge of −1, it has 1 Ge at 1.66 Å and 2 Sr at 2.20 to 2.36 Å.", "The defect's own relaxation in DD-RSH-CAM gained 0.02 eV at +1, 0.04 eV at 0 and 0.03 eV at −1.", "From H₂ gas at 1000 K and 1 bar, whatever else that would form, H⁺ costs −3.83 eV with the Fermi level at the valence-band top.", "Another form of this crystal is 1 meV per atom lower, so this one may be unstable to a distortion that this supercell can't hold."]}, "run_times": {"this_property": ["Our DFT code, r²SCAN DFPT permittivity and Born charges with their ground state (28 atoms, 24 k-points, further k-points of its own for the field's response): 21 s on 16 vCPUs (AMD EPYC).", "Our DFT code, RPA@r²SCAN dielectric matrix at one q-point with its ground state (28 atoms, 2 k-points, 1,741 empty bands, 150 eV screening cutoff): 74 s on 16 vCPUs (Intel Xeon).", "Our DFT code, DD-RSH-CAM single point (28 atoms, 18 k-points): 2.3 min on 16 vCPUs (AMD EPYC).", "Our DFT code, DD-RSH-CAM's screened stand-in single point with band energies (28 atoms, 18 k-points, bands at 7 k-points): 4.9 min on 16 vCPUs (AMD EPYC).", "Our DFT code, r²SCAN single point (28 atoms, 24 k-points): 16 s on 4 vCPUs (AMD EPYC).", "Our DFT code, HSE06 single point with band energies (28 atoms, 18 k-points, bands at 7 k-points): 3.9 min on 16 vCPUs (AMD EPYC).", "Our DFT code, r²SCAN single point with band energies (28 atoms, 48 k-points, bands at 4 k-points): 10 s on 16 vCPUs (AMD EPYC).", "Our DFT code, r²SCAN DFPT Γ-point phonons, permittivity and Born charges with their ground state (28 atoms, 24 k-points, further k-points of its own for the field's response): 3.1 min on 4 vCPUs (Intel Xeon 6975P-C).", "pydefect, finite-size charge corrections, 46 runs: 2 to 5 s each on 4 vCPUs (AMD EPYC), summing to 1.9 min.", "Its runs, timed or not, include those on the perfect crystal, and the semilocal search for the defect's structures."]}}